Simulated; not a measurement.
{"formula": "Ba15SrCa4", "space_group": "P4/mmm", "property": "surface energy and work function", "of": {"face": "(0 0 1)", "termination": "half a plane of BaSr, with 2 Ba at 2.64 Å beneath it as cut"}, "method": {"name": "r²SCAN on a slab", "program": "dft", "known_error": "In our r²SCAN tests on four faces of Fe and Ni, work functions were 0.25 to 1.0 eV too low, and Fe's mean surface energy matched measurement; other magnets' are untested."}, "notes": ["The slab was started in the crystal's magnetic order, and no other was tried at the face.", "The surface stress is rough: in our test on one face of a metal, it went from 0.8 to 1.9 N/m with the mesh and the thickness.", "The cut leaves half of one plane on each side, and a face that ends in a whole plane can have very different values.", "The cut breaks 12.4 Ba–Sr (4.36 to 4.91 Å) and 8.3 Ba–Ba (4.36 Å) bonds per nm², for the two new faces together.", "The slab is bare and stoichiometric. A learned potential (PET-OMat) chose its cut and starting positions, from which r²SCAN relaxed it. A reconstruction may have been missed, and no other thickness was tried."], "caution": "Some of these results are doubtful; see the notes after them.", "values": {"surface_energy_J_per_m2": 0.4, "work_function_eV": 2.45, "tensile_surface_stress_averaged_over_directions_N_per_m": 0.4, "outer_atoms_move_out_from_slab_middle_A": {"Ba": -0.11, "Sr": -0.35}}, "structure": {"cell": {"a": 6.942, "c": 25.153}, "sites": [["Ba", "1a", 0, 0, 0], ["Ba", "2e", 0, 0.5, 0.5], ["Ba", "2g", 0, 0, 0.2057], ["Ba", "2g", 0, 0, 0.4037], ["Ba", "4i", 0, 0.5, 0.1051], ["Ba", "4i", 0, 0.5, 0.3052], ["Sr", "1c", 0.5, 0.5, 0], ["Ca", "2h", 0.5, 0.5, 0.2056], ["Ca", "2h", 0.5, 0.5, 0.4033]], "relaxed_in": "r²SCAN", "starting_structure": "a calculated one from the Alexandria database", "slab": {"atoms": 40, "thickness_A": 25.2, "surface_cell": {"a": 9.82, "b": 9.82, "gamma": 90.0}}}, "ground_state": {"method": "r²SCAN", "program": "dft", "energy_above_hull_meV_per_atom": 21, "magnetic_order": "ferrimagnetic", "kind_of_order_is_decided_in_this_method": false}, "notes_on_the_results": {"notes": ["Those differ slightly, which adds to the error of any difference between the runs, and can by itself fail a check.", "The atoms of so soft a crystal can stay where the learned potential left them, with forces under the limit, so the outer atoms' moves are unsure.", "Another cut of this face gives 0.33 J/m², as the mean of its two sides.", "The remaining notes are on the crystal's structure and ground state.", "The magnetic order is undecided, since the lowest states are too close to rank with confidence. DFT often gives a metal weak moments that the real one lacks, so this one's may not be real."]}, "run_times": {"this_property": ["The learned potential PET-OMat, first guess at the structure, which DFT may not use (20 atoms): 12 s on 4 vCPUs (AMD EPYC).", "The learned potential PET-OMat, screening and relaxations of candidate slabs, 4 runs: from 36 s (at most 96 atoms, 1 face) to 3.4 min (at most 96 atoms, 14 faces) on 16 vCPUs (AMD EPYC), summing to 6.4 min.", "r²SCAN relaxation in a fixed cell (60 atoms, 8 k-points, spin-polarised, cell with vacuum, 10 steps): 54 min on 32 vCPUs (Intel Xeon).", "r²SCAN relaxation in a fixed cell, 4 runs (spin-polarised, cell with vacuum): from 7.1 min (20 atoms, 36 k-points, 6 steps) to 19 min (40 atoms, 12 k-points, 4 steps) on 16 vCPUs (Intel Xeon), summing to 54 min.", "r²SCAN single point, 8 runs (spin-polarised): from 5.6 min (40 atoms, 108 k-points) to 29 min (60 atoms, 12 k-points, cell with vacuum) on 16 vCPUs (Intel Xeon), summing to 1.7 h.", "r²SCAN single point, with its SCF unconverged (20 atoms, 228 k-points, spin-polarised): 1.7 h on 16 vCPUs (Intel Xeon).", "r²SCAN single point, out of memory (20 atoms, 228 k-points, spin-polarised): 1 s on 32 vCPUs (AMD EPYC).", "r²SCAN single point (20 atoms, 228 k-points, spin-polarised): 2.8 h on 16 vCPUs (Intel Xeon).", "r²SCAN single point (20 atoms, 228 k-points, spin-polarised): 46 min on 32 vCPUs (Intel Xeon).", "Together these used 168 vCPU-hours.", "These runs were for 5 cuts of its faces together."]}}